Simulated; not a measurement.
{"conductor": "Mo (bcc)", "grain_boundary": "asymmetric 33.6° boundary (-2 -13 5)/(-3 -3 2) (Σ33)", "guest": "C", "series": ["One C atom in each repeat of the asymmetric 33.6° boundary (-2 -13 5)/(-3 -3 2) (Σ33) of Mo (bcc)"], "method_of_the_energies": "Plane-wave PAW DFT in our DFT code, at 0 K, without vibrations or spin–orbit coupling. The periodic cell has 282 atoms, and two boundaries about 16 Å apart, which an inversion makes alike. r²SCAN relaxed its atoms (to 0.015 eV/Å, on a coarser mesh, and without the program's test for saddles) and its third vector. The energies are single points on a mesh of 16 k-points in the whole zone, in a single layer along the normal, with a Gaussian smearing of 0.15 eV extrapolated to none, and with the search for lower electronic states on. Those in PBEsol and RPBE are on r²SCAN's structures, scaled evenly to each method's own bulk volume. The plane waves fade out smoothly around 540 eV in r²SCAN, 510 eV in PBEsol and 510 eV in RPBE. The segregation energy is the cost of moving the guest to the boundary from the perfect crystal, so a negative one favours the boundary. In the perfect crystal the guest has the lowest of 2 forms that r²SCAN relaxed, in holes that a learned potential proposed or in an atom's place. That cell is fixed, and has 144 sites and 64 k-points. Any of the host's atoms that are gained or lost count at the bulk's energy. The clean boundary has the same cutoffs and k-points.", "method_of_the_resistance": "Landauer transmission at zero bias between two semi-infinite perfect crystals, from plane-wave PAW DFT in our DFT code, in r²SCAN, PBEsol and LAK (the meta-GGA of Lebeda, Aschebrock and Kümmel), all on one structure. The junction's potential comes from a slab of 407 atoms, with about 15 Å or more of each crystal, k-points that span 38 Å or more, a Gaussian smearing of 0.1 eV and no search for lower electronic states. Each crystal's potential comes from a bulk run of its own. The plane waves fade out smoothly around 540 eV in r²SCAN, 510 eV in PBEsol and 570 eV in LAK. The conductance per area, G, is averaged over the electrons' energies at 300 K, with the atoms at rest, and is summed over 42 inequivalent k-points in r²SCAN, on a fixed mesh of 10×8. With G₁ and G₂ the perfect crystals' ballistic conductances, the specific resistance is 1/G − (1/G₁ + 1/G₂)/2, a formula that takes the arriving electrons' directions to be randomised. 1 fΩ m² is 10⁻¹⁵ Ω m². The junction is one boundary of the periodic cell, cut midway to the next on each side, and not relaxed again. The program's second, refined self-consistent run was left out.", "structure_found_by": "The clean boundary is the lowest that r²SCAN relaxed after a search on learned potentials. The learned potential PET-MAD relaxed one C atom in each of 231 of the boundary's holes, which gave 76 unlike sites that lie within 4 Å of its plane and beside a disturbed atom. This series takes that potential's three lowest, and others spread evenly over its ranks. This one was number 32 from the lowest, and r²SCAN relaxed it, with no annealing. The guests repeat with the cell.", "tests": "For three lone O and C atoms at such boundaries in Ru and Cu, finer meshes at the boundary changed the segregation energy by at most 0.025 eV (2.5%). A finer sum over k-points, with 15 Å of each crystal in place of 11, changed the added resistance by at most 3% of itself. Thicker grains weren't tested with a guest. Without one, grains about 1.7 times as thick changed the resistance by 7% in MoSi2, by 4% in Cu and by under 2% in seven other conductors. On 15 ordered grain boundaries in 11 conductors, 25 Å of each crystal in the slab changed the resistance by at most 0.5%. As a second code, SIESTA with TBtrans repeated 21 of our smaller general boundaries and faults in PBEsol, on the same structures and by the same formula. Of those, 9 had guests, and all were drawn at random. Our DFT code's whole resistance differed from SIESTA's by a median 0.9%, and by at most 19%.", "lab_check": "We found no usable measurement of what a known amount of an impurity adds to a boundary's resistance. On elemental metals' clean boundaries this method missed its lab check, as in earlier studies, since real polycrystals resisted up to several times as much. These energies haven't been compared with measurements.", "geometry": {"chosen": "At random, from the boundaries with unlike planes on the two sides that fit a small periodic cell, are turned by over 15° and lie over 10° from a symmetric one, leaving out those near Σ3 to Σ11. It stands for a general boundary, but isn't a draw from a real film's.", "lower grain": {"plane": "(-2 -13 5)", "along_x": "[-1 -1 -3]"}, "upper grain": {"plane": "(-3 -3 2)", "along_x": "[-1 -1 -3]"}, "disorientation_deg": 33.6, "that_smallest_equivalent_rotation's_axis_from_the_boundary's_normal_deg": 90, "sigma": 33, "largest_strain_of_either_grain_in_the_plane_percent": 0.0, "r²SCAN_lattice_constants_A": [3.151, 3.151, 3.151]}, "guests_per_nm2": 0.72, "segregation_energy_eV": {"r²SCAN": -1.13, "PBEsol": -1.18, "RPBE": -1.05}, "resistance": {"r²SCAN": {"specific_resistance_fOhm_m2": 0.875, "conductance_per_fOhm_m2": 0.5888, "perfect_crystal's_ballistic_conductance_per_fOhm_m2": {"lower grain": 1.22, "upper grain": 1.21}, "percent_of_channels_reflected": {"lower grain": 51.9, "upper grain": 51.2}, "percent_that_must_reflect_for_want_of_a_channel_at_the_same_wavevector_of_this_cell": {"lower grain": 6.0, "upper grain": 4.0}, "change_in_the_resistance_on_every_other_k_point_percent": 1.1}, "PBEsol": {"specific_resistance_fOhm_m2": 0.847, "conductance_per_fOhm_m2": 0.6084, "perfect_crystal's_ballistic_conductance_per_fOhm_m2": {"lower grain": 1.27, "upper grain": 1.24}, "percent_of_channels_reflected": {"lower grain": 51.9, "upper grain": 51.1}, "percent_that_must_reflect_for_want_of_a_channel_at_the_same_wavevector_of_this_cell": {"lower grain": 5.0, "upper grain": 4.0}, "change_in_the_resistance_on_every_other_k_point_percent": 0.6}, "LAK": {"specific_resistance_fOhm_m2": 0.923, "conductance_per_fOhm_m2": 0.5632, "perfect_crystal's_ballistic_conductance_per_fOhm_m2": {"lower grain": 1.18, "upper grain": 1.17}, "percent_of_channels_reflected": {"lower grain": 52.2, "upper grain": 51.7}, "percent_that_must_reflect_for_want_of_a_channel_at_the_same_wavevector_of_this_cell": {"lower grain": 6.0, "upper grain": 5.0}, "change_in_the_resistance_on_every_other_k_point_percent": 0.9}}, "its_range_across_methods_as_percent_of_their_mean": 8.6, "resistivity_that_one_such_boundary_across_a_line_every_10_nm_would_add_uOhm_cm": {"r²SCAN": 8.75, "PBEsol": 8.47, "LAK": 9.23}, "the_clean_boundary": {"r²SCAN_energy_J_m2": 2.08, "specific_resistance_fOhm_m2": {"r²SCAN": 0.838, "PBEsol": 0.813, "LAK": 0.886}}, "added_resistance": {"fOhm_m2": {"r²SCAN": 0.037, "PBEsol": 0.034, "LAK": 0.036}, "as_percent_of_the_clean": {"r²SCAN": 4.4, "PBEsol": 4.2, "LAK": 4.1}, "agreement": "Every method has the resistance rise.", "fOhm_m2_on_every_other_k_point": {"r²SCAN": 0.034, "PBEsol": 0.029, "LAK": 0.034}}, "the_boundary": {"about": "In r²SCAN, against the perfect crystal with as many atoms. An atom is disturbed if its dozen or so nearest neighbours lie, as a root mean square, over 0.27 Å from their places on either side. Those counts, the distances and the holes are of the host's atoms alone. A guest's neighbours reach to 1.25 times its shortest bond to another element, allowing for the atoms' sizes.", "guests": [{"height_over_the_boundary's_plane_A": 2.8, "neighbours_A": [["Mo", 2.05], ["Mo", 2.09], ["Mo", 2.14], ["Mo", 2.18], ["Mo", 2.19], ["Mo", 2.2]], "Voronoi_volume_A3": 10.2, "Bader_charge_e": -1.52}], "the_guest_in_the_bulk": {"sort": "an added atom", "neighbours_A": [["Mo", 1.95], ["Mo", 1.95], ["Mo", 2.18], ["Mo", 2.18], ["Mo", 2.18], ["Mo", 2.18]], "Voronoi_volume_A3": 9.2, "Bader_charge_e": -1.56}, "farthest_that_a_host_atom_moved_A": 0.95, "with_the_guests": {"repeat's_area_A2": 139.7, "excess_volume_A3_per_A2": 0.26, "disturbed_atoms_per_nm2": 35.1, "thickness_of_their_layer_A": 8.0, "change_in_pairs_within_3.8_A_per_nm2": {"Mo–Mo": -12.2}, "shortest_distances_A": {"Mo–Mo": {"here": 2.51, "in_the_bulk": 2.73}}, "roomiest_hole's_distance_to_its_atoms_A": {"here": 2.09, "in_the_bulk": 1.76}}, "clean": {"repeat's_area_A2": 139.7, "excess_volume_A3_per_A2": 0.24, "disturbed_atoms_per_nm2": 31.5, "thickness_of_their_layer_A": 5.3, "change_in_pairs_within_3.8_A_per_nm2": {"Mo–Mo": -8.6}, "shortest_distances_A": {"Mo–Mo": {"here": 2.5, "in_the_bulk": 2.73}}, "roomiest_hole's_distance_to_its_atoms_A": {"here": 2.09, "in_the_bulk": 1.76}}}, "structure": {"repeat_in_the_plane_A": [[10.4499, 0.0, 0.0], [0.0, 13.3676, 0.0]], "lower_crystal": {"fills_the_heights_below_A": 0.0, "vectors_A": [[-5.225, 0.0, 0.0], [0.0, -13.3676, 0.0], [0.475, 5.1985, 0.2239]], "atoms_A": [["Mo", 2.375, 4.085, -0.112]]}, "atoms_between_A": [["Mo", 8.072, 9.28, 0.094], ["Mo", 2.848, 9.282, 0.097], ["Mo", 8.555, 1.115, 0.344], ["Mo", 3.327, 1.118, 0.345], ["Mo", 9.025, 6.313, 0.568], ["Mo", 3.8, 6.313, 0.569], ["Mo", 4.27, 11.513, 0.768], ["Mo", 9.495, 11.51, 0.772], ["Mo", 9.98, 3.345, 1.024], ["Mo", 4.755, 3.346, 1.025], ["Mo", 5.224, 8.538, 1.217], ["Mo", -0.001, 8.536, 1.218], ["Mo", 5.703, 0.376, 1.456], ["Mo", 0.477, 0.374, 1.456], ["Mo", 6.178, 5.567, 1.689], ["Mo", 0.956, 5.568, 1.694], ["Mo", 1.418, 10.767, 1.896], ["Mo", 6.642, 10.769, 1.897], ["Mo", 1.905, 2.605, 2.145], ["Mo", 7.13, 2.605, 2.147], ["Mo", 7.599, 7.79, 2.339], ["Mo", 2.374, 7.788, 2.339], ["Mo", 2.854, 13.0, 2.571], ["Mo", 8.078, 13.001, 2.571], ["Mo", 8.558, 4.824, 2.811], ["Mo", 3.335, 4.824, 2.818], ["Mo", 9.012, 10.023, 3.0], ["Mo", 3.786, 10.019, 3.001], ["Mo", 9.505, 1.865, 3.272], ["Mo", 4.279, 1.864, 3.272], ["Mo", 9.973, 7.045, 3.471], ["Mo", 4.748, 7.046, 3.477], ["Mo", -0.007, 12.253, 3.673], ["Mo", 5.217, 12.251, 3.676], ["Mo", 0.491, 4.086, 3.952], ["Mo", 5.714, 4.088, 3.953], ["Mo", 6.167, 9.271, 4.116], ["Mo", 0.94, 9.271, 4.119], ["Mo", 6.65, 1.126, 4.359], ["Mo", 1.424, 1.123, 4.359], ["Mo", 7.117, 6.289, 4.594], ["Mo", 1.901, 6.298, 4.614], ["Mo", 2.358, 11.516, 4.808], ["Mo", 7.589, 11.514, 4.814], ["Mo", 8.093, 3.363, 5.067], ["Mo", 2.872, 3.365, 5.07], ["Mo", 3.313, 8.525, 5.23], ["Mo", 8.543, 8.523, 5.231], ["Mo", 3.803, 0.378, 5.485], ["Mo", 9.028, 0.376, 5.487], ["Mo", 9.508, 5.536, 5.715], ["Mo", 4.273, 5.546, 5.745], ["Mo", 4.694, 10.748, 5.859], ["Mo", 9.911, 10.737, 5.874], ["Mo", 5.238, 2.632, 6.21], ["Mo", 0.012, 2.636, 6.211], ["Mo", 0.473, 7.801, 6.368], ["Mo", 5.7, 7.8, 6.372], ["Mo", 0.927, 12.997, 6.535], ["Mo", 6.155, 12.993, 6.538], ["Mo", 1.473, 4.792, 6.901], ["Mo", 6.691, 4.793, 6.907], ["Mo", 1.842, 9.984, 6.993], ["Mo", 7.096, 9.979, 6.997], ["Mo", 7.631, 1.953, 7.221], ["Mo", 2.411, 1.953, 7.222], ["Mo", 8.073, 7.064, 7.407], ["Mo", 2.863, 7.102, 7.482], ["Mo", 3.213, 12.38, 7.75], ["Mo", 8.424, 12.386, 7.768], ["Mo", 4.236, 9.241, 8.103], ["Mo", 9.064, 4.026, 8.162], ["Mo", 3.862, 4.027, 8.18], ["Mo", 9.415, 9.149, 8.183], ["Mo", 10.3, 1.04, 8.374], ["Mo", 5.079, 1.031, 8.379], ["Mo", 0.04, 6.303, 8.498], ["Mo", 5.258, 6.343, 8.531], ["Mo", 0.221, 11.437, 8.581], ["Mo", 5.492, 11.432, 8.596], ["Mo", 1.207, 8.489, 9.494], ["Mo", 2.526, 5.784, 9.644], ["Mo", 7.795, 5.9, 9.65], ["Mo", 6.574, 8.424, 9.657], ["Mo", 2.693, 1.553, 9.688], ["Mo", 7.918, 1.567, 9.69], ["Mo", 2.739, 10.681, 9.692], ["Mo", 7.984, 10.627, 9.722], ["Mo", 6.442, 3.7, 9.981], ["Mo", 1.183, 3.663, 9.991], ["Mo", 1.401, 12.788, 10.366], ["Mo", 6.649, 12.789, 10.38], ["Mo", 3.689, 8.115, 10.538], ["Mo", 5.137, 10.425, 10.954], ["Mo", 10.335, 1.573, 10.965], ["Mo", 5.118, 1.567, 10.967], ["Mo", 10.372, 10.409, 10.969], ["Mo", 10.284, 5.931, 10.971], ["Mo", 5.07, 5.854, 11.027], ["Mo", 8.905, 8.189, 11.4], ["Mo", 8.861, 3.734, 11.522], ["Mo", 3.637, 3.692, 11.536], ["Mo", 3.778, 12.691, 11.544], ["Mo", 8.995, 12.695, 11.55], ["Mo", 7.459, 5.976, 12.232], ["Mo", 2.268, 6.013, 12.234], ["Mo", 2.277, 10.409, 12.261], ["Mo", 7.498, 10.402, 12.266], ["Mo", 7.498, 1.548, 12.288], ["Mo", 2.266, 1.541, 12.288], ["C", 4.064, 7.268, 12.364], ["Mo", 5.958, 8.172, 12.766], ["Mo", 0.825, 8.204, 12.818], ["Mo", 0.83, 3.755, 12.892], ["Mo", 6.082, 3.714, 12.914], ["Mo", 0.867, 12.649, 12.945], ["Mo", 6.089, 12.656, 12.954], ["Mo", 9.865, 5.978, 13.56], ["Mo", 9.859, 10.401, 13.581], ["Mo", 9.858, 1.531, 13.588], ["Mo", 4.633, 10.437, 13.595], ["Mo", 4.634, 1.513, 13.602], ["Mo", 4.683, 5.805, 13.717], ["Mo", 3.242, 8.165, 14.168], ["Mo", 8.451, 8.189, 14.21], ["Mo", 8.444, 3.761, 14.232], ["Mo", 8.46, 12.639, 14.249], ["Mo", 3.201, 3.721, 14.254], ["Mo", 3.234, 12.639, 14.254], ["Mo", 1.788, 5.969, 14.909], ["Mo", 7.036, 5.983, 14.913], ["Mo", 7.011, 10.379, 14.915], ["Mo", 1.794, 10.395, 14.918], ["Mo", 1.788, 1.501, 14.93], ["Mo", 7.019, 1.49, 14.942], ["Mo", 0.381, 12.638, 15.57], ["Mo", 0.382, 8.195, 15.573], ["Mo", 5.597, 8.177, 15.573], ["Mo", 0.37, 3.74, 15.581], ["Mo", 5.6, 12.62, 15.609], ["Mo", 5.617, 3.688, 15.62]], "upper_crystal": {"fills_the_heights_above_A": 15.929, "vectors_A": [[0.0, -4.4559, 0.0], [5.225, 0.0, 0.0], [-1.425, 2.2279, 0.6717]], "atoms_A": [["Mo", 9.394, 14.865, 16.265]]}}, "run_times": ["relaxations of the guest in the boundary's holes, on the learned potential PET-MAD (282 atoms): 467 s on 32 vCPUs (Intel Xeon).", "r²SCAN relaxation of the boundary with its guest, in our DFT code (282 atoms): 25 s on one H200.", "r²SCAN single points of the grains' perfect crystals, in our DFT code, 2 runs (1 atoms): 9 to 13 s each on one H200.", "r²SCAN relaxation of the clean boundary, in our DFT code (280 atoms): 13 s on one H200.", "relaxations of the guest in the perfect crystal's holes, on the learned potential PET-MAD (145 atoms): 44 s on 32 vCPUs (AMD EPYC).", "r²SCAN relaxation of the guest in the perfect crystal, in our DFT code, 2 runs (144 to 145 atoms): 14 to 24 s each on one H200.", "r²SCAN single point of the perfect supercell, in our DFT code, 2 runs (144 atoms): 8 to 79 s each on one H200.", "r²SCAN single point of the guest in the perfect crystal, in our DFT code (145 atoms): 89 s on one H200.", "PBEsol relaxation of the bulk, in our DFT code (1 atoms): 7 s on 16 vCPUs (AMD EPYC).", "PBEsol single point of the guest in the perfect crystal, in our DFT code (145 atoms): 55 s on one H200.", "PBEsol single point of the perfect supercell, in our DFT code (144 atoms): 38 s on one H200.", "RPBE relaxation of the bulk, in our DFT code (1 atoms): 9 s on 16 vCPUs (AMD EPYC).", "RPBE single point of the guest in the perfect crystal, in our DFT code (145 atoms): 60 s on one H100.", "RPBE single point of the perfect supercell, in our DFT code (144 atoms): 38 s on one H200.", "r²SCAN single point of the bicrystal with its guests, in our DFT code (282 atoms): 163 s on one H200.", "PBEsol single point of the bicrystal with its guests, in our DFT code (282 atoms): 86 s on one H200.", "PBEsol single points of the grains' perfect crystals, in our DFT code (1 atoms): 11 s on one H200.", "RPBE single point of the bicrystal with its guests, in our DFT code (282 atoms): 95 s on one H200.", "RPBE single points of the grains' perfect crystals, in our DFT code (1 atoms): 14 s on one H200.", "r²SCAN single point of the bicrystal, in our DFT code (280 atoms): 155 s on one H200.", "PBEsol single point of the bicrystal, in our DFT code (280 atoms): 84 s on one H200.", "RPBE single point of the bicrystal, in our DFT code (280 atoms): 87 s on one H200.", "r²SCAN transmission in our DFT code, 2 runs (406 to 407 atoms): 482 s each on one H200.", "PBEsol transmission in our DFT code, 2 runs (406 to 407 atoms): 444 to 450 s each on one H200.", "LAK transmission in our DFT code, 2 runs (406 to 407 atoms): 502 to 528 s each on one H200.", "r²SCAN relaxation of the boundary with its guests taken out again, in our DFT code (280 atoms): 28 s on one H200."]}